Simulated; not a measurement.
{"formula": "NaCaVO4", "space_group": "Cmcm", "property": "refractive index and optical absorption", "method": {"name": "r²SCAN by independent particles, moved to HSE06's gap, without excitons, local fields, phonons or spin–orbit coupling", "program": "dft", "known_error": "In our tests on 54 crystals with direct gaps over 1.2 eV, it missed the refractive index measured below the gap by 3% on average, while Abbe numbers were about a quarter too high, and absorption near the edge was often only half the measured."}, "notes": ["The onsets share the error of HSE06's gap. In our tests on 35 oxides of early transition metals to which it gave over 4 eV, HSE06's gap was always wider than the measured one, mostly an edge of absorption, by 1.0 eV on average.", "Coordinates of k are in the reciprocal axes of the conventional cell.", "The remaining notes are on the crystal's structure and ground state.", "In a chromate or an alkali metal's vanadate, the gap in r²SCAN can be too wide, as four were by 15 to 23% in our tests."], "caution": "The crystal's structure or ground state is in some doubt; see the notes after the results.", "structure": {"cell": {"a": 5.917, "b": 9.263, "c": 7.081}, "sites": [["Na", "4a", 0, 0, 0], ["Ca", "4c", 0, 0.3192, 0.25], ["V", "4c", 0, 0.6453, 0.25], ["O", "8f", 0, 0.2477, 0.5549], ["O", "8g", 0.228, 0.531, 0.25]], "relaxed_in": "r²SCAN", "starting_structure": "a calculated one from the Materials Project"}, "values": {"refractive_index_at_long_wavelengths": 1.84, "electronic_permittivity": 3.4, "refractive_index_at_589_nm": 1.88, "refractive_index_at_589_nm_by_polarisation": {"along a": 1.84, "along b": 1.91, "along c": 1.9}, "birefringence_at_long_wavelengths": 0.068, "birefringence_at_589_nm": 0.073, "abbe_number": 31, "onset_of_direct_absorption_at_1_per_μm_eV": 5.38, "onset_above_band_gap_eV": 0.01, "onset_of_direct_absorption_at_10_per_μm_eV": 5.57, "direct_absorption_at_589_nm_per_μm": 0, "efficiency_of_an_ideal_solar_cell_0.5_μm_thick_by_direct_absorption_percent": 0.0}, "ground_state": {"method": "r²SCAN", "program": "dft", "energy_above_hull_meV_per_atom": 92, "magnetic_order": "none"}, "notes_on_the_results": {"notes": ["Every transition is moved up by 1.24 eV, which makes the least direct gap 5.38 eV, as in HSE06. That is also its band gap.", "The transition across r²SCAN's least direct gap, at the zone-boundary point k = (0, 1, 0), is weak: its Kane energy 2|p|²/m is 0.69 eV, as a mean over polarisations (0.00 along a, 2.1 along b and 0.00 along c). The first transition at that point whose mean Kane energy is 1 eV or more lies 0.98 eV higher.", "Some polarisation reaches 1 per μm at 5.38 eV, and at 5.55 eV all of them do, a spread of 0.17 eV. By axis, it is first reached at 5.55 eV along a, 5.38 eV along b and 5.54 eV along c.", "Up to 12 eV, the mean ε₂, smoothed by 0.1 eV, has peaks of 4.6 at 6.0 eV, 4.6 at 7.3 eV and 7.1 at 8.8 eV.", "The remaining notes are on the crystal's structure and ground state.", "The crystal lies 92 meV per atom above another structure of this formula, one built by analogy with a form of NaCaAsO₄, in space group Pnma."]}, "run_times": {"this_property": ["HSE06 single point with band energies (14 atoms, 36 k-points, bands at 4 k-points): 13 s on 16 vCPUs (AMD EPYC).", "r²SCAN single point with independent-particle optics (14 atoms, 96 k-points, 48-point k-mesh for the optics, 119 bands, k·p interpolation between the k-points): 63 s on 4 vCPUs (AMD EPYC).", "r²SCAN single point with independent-particle optics (14 atoms, 96 k-points, 1 k-point for the optics, 45 empty bands): 19 s on 4 vCPUs (AMD EPYC).", "Together these used 8.9 vCPU-minutes."]}}